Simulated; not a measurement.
{"formula": "Ba3Al10TiO20", "space_group": "C2/m", "property": "large polarons", "method": {"name": "r²SCAN, by Fröhlich's model and Feynman's solution of it, from the band masses, the Born charges and the vibrations at Γ", "program": "dft", "known_error": "In our tests on six simple semiconductors and halides, the electrons' coupling lay within 20% of the value that follows from measurements in five (listed by Devreese, arXiv:cond-mat/0004497) and was half of it in CuCl (whose measured phonon we took from memory), and holes, edges of d or f bands and compounds of Pb, Bi or Po weren't tested."}, "notes": ["Masses are in electron masses, at the polar phonons' energy from each band edge, and α is the Fröhlich coupling. The model leaves out short-range forces, which can trap a carrier whatever its α.", "Here k is in the reciprocal vectors of the cell that is given.", "The remaining notes are on the crystal's structure and ground state.", "In a wide-gap oxide of Ti, V, Nb, Ta, Mo or W, the gap in r²SCAN is typically 0 to 15% below the measured edge of absorption, by our tests."], "structure": {"cell": {"a": 15.604, "b": 11.39, "c": 4.982, "beta": 107.88}, "sites": [["Ba", "2a", 0, 0, 0], ["Ba", "4i", 0.2785, 0, 0.2514], ["Al", "4h", 0, 0.3637, 0.5], ["Al", "8j", 0.1366, 0.2863, 0.1637], ["Al", "8j", 0.1466, 0.1396, 0.6589], ["Ti", "2b", 0, 0.5, 0], ["O", "4i", 0.1061, 0, 0.5339], ["O", "4i", 0.4372, 0, 0.6066], ["O", "8j", 0.071, 0.3769, 0.8875], ["O", "8j", 0.0849, 0.2552, 0.4328], ["O", "8j", 0.1387, 0.1509, 0.0015], ["O", "8j", 0.2392, 0.3563, 0.3111]], "relaxed_in": "r²SCAN", "starting_structure": "a calculated one from the Materials Project"}, "values": {"electron_frohlich_coupling": 12.1, "electron_polaron_binding_meV": null, "electron_polaron_mass_m_e": null, "hole_frohlich_coupling": null, "hole_polaron_binding_meV": null, "hole_polaron_mass_m_e": null, "mean_longitudinal_polar_phonon_meV": 61}, "ground_state": {"method": "r²SCAN", "program": "dft", "energy_above_hull_meV_per_atom": 9, "magnetic_order": "none"}, "notes_on_the_results": {"notes": ["ε∞ is 3.15 and ε₀ is 11.5, and 1/ε∞ − 1/ε₀, as a mean over directions, is 0.229. The longitudinal polar modes that screen most lie between 17 and 119 meV. One mean stands for them only roughly.", "Electrons, at the zone-boundary point k = (1, 0, −0.5): the conductivity mass is 5.0, and α uses ⟨√m⟩² = 11. Summed over the polar modes, α is 12.07, and with a mean phonon of 61 meV the length √(ħ/2mω) is 2.4 Å. The polaron is bound by 1120 meV, and its mass is 22000. With the band's anisotropy, the coupling is taken to add to the polaron's mass as α = 22.18 would in a round band. By direction and band, the masses run from about 1.7 to 93 or more, so one mass stands for them only roughly. The polaron's binding and mass count as no value, since so strongly coupled a carrier may well trap itself and hop, which a large polaron's model doesn't describe.", "Holes, at the zone-boundary point k = (1, 0, 0): the conductivity mass is 3.9, and α uses ⟨√m⟩² = 4.3. Summed over the polar modes, α is 7.62, and with a mean phonon of 61 meV the length √(ħ/2mω) is 3.8 Å. The polaron is bound by 552 meV, and its mass is 140. By direction and band, the masses run from about 2.5 to 8.7 or more, so one mass stands for them only roughly. The polaron's binding and mass are unsure, since so strongly coupled a carrier may well trap itself and hop, which a large polaron's model doesn't describe. None of these numbers for the holes counts as a value, since in r²SCAN another valley at Γ, or a flat stretch of the band, lies within 0.05 eV of their edge, and the model leaves that out."]}, "run_times": {"this_property": ["r²SCAN DFPT Γ-point phonons, permittivity and Born charges with their ground state (34 atoms, 24 k-points, further k-points of its own for the field's response): 2.3 min on 16 vCPUs (Intel Xeon).", "r²SCAN single point with band energies, 3 runs (34 atoms, 24 k-points): from 8 s (bands at 15 k-points) to 28 s (bands at 105 k-points) on 16 vCPUs, summing to 50 s.", "r²SCAN single point with band energies, 2 runs (34 atoms, 24 k-points, bands at 5 k-points): 42 to 43 s each on 4 vCPUs (Intel Xeon).", "Together these used 55 vCPU-minutes."]}}